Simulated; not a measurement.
{"formula": "SrRh(BO3)2", "space_group": "R-3", "property": "plasma frequency and Fermi velocity", "method": {"name": "r²SCAN", "program": "The DFT code and BoltzTraP2 26.3.1", "known_error": "In our tests on 28 metals, its plasma frequencies missed the measured ones by 13% in the median and were mostly too high, most of all in the magnets Fe and FeSn, at 1.7 and 2.6 times the measured."}, "notes": ["BoltzTraP2 interpolated the bands from 904 irreducible k-points. The sums over the Fermi surface are at 300 K, without spin–orbit coupling. The plasma frequency is Drude's, unscreened. All electrons are taken to have one mean free path λ, which isn't calculated. Correlations that make electrons heavier are left out.", "These are the figures of the magnetic order that is given, and can change much with that order.", "The remaining notes are on the crystal's structure and ground state.", "Without a U, r²SCAN can turn an insulating oxide or halide with moments into a metal.", "r²SCAN can give a metal moments that are too large, or that the real one lacks, and can choose the wrong order."], "caution": "The crystal's structure or ground state is in some doubt; see the notes after the results.", "structure": {"cell": {"a": 4.868, "c": 16.628}, "sites": [["Sr", "3a", 0, 0, 0], ["Rh", "3b", 0, 0, 0.5], ["B", "6c", 0, 0, 0.2306], ["O", "18f", 0.0326, 0.4074, 0.902]], "relaxed_in": "r²SCAN", "starting_structure": "a calculated one from the Alexandria database"}, "values": {"plasma_frequency_eV": 0.99, "rms_fermi_velocity_1e5_m_per_s": 1.07, "resistivity_times_mean_free_path_1e-16_ohm_m2": 64.6, "lowest_plasma_frequency_eV": 0.42, "highest_plasma_frequency_eV": 1.18, "resistivity_times_mean_free_path_along_best_axis_1e-16_ohm_m2": 47.8, "resistivity_times_mean_free_path_along_worst_axis_1e-16_ohm_m2": 219, "spin_polarisation_of_current_percent": -100}, "ground_state": {"method": "r²SCAN", "program": "dft", "energy_above_hull_meV_per_atom": 88, "magnetic_order": "ferromagnetic", "kind_of_order_is_decided_in_this_method": false}, "notes_on_the_results": {"notes": ["The plasma frequency is 1.18 eV in the ab plane and 0.42 along c, with a root mean square of 0.99.", "The resistivity times λ is 47.8 × 10⁻¹⁶ Ω m² in the ab plane and 219 along c, with a harmonic mean of 64.6.", "The mean plasma frequency is 0.00 eV for the majority spin and 0.99 eV for the minority spin, which add in squares. In these sums the two spins have 0.00 and 0.37 states per eV and atom. With one relaxation time, the current's spin polarisation is 100%, in favour of the minority spin.", "The remaining notes are on the crystal's structure and ground state.", "The magnetic order is undecided, since the lowest states are too close to rank with confidence.", "The Rh ions lie on a symmetry axis and, by a rough count from the net moment, may have their d level partly filled. Uniform strains that split it led to no clearly lower state, but no run started from a Jahn–Teller distortion that alternates from ion to ion. So r²SCAN could have missed a gap that needs such a distortion, or an order of the orbitals or charges.", "The ground state leaves out spin–orbit coupling, which is strong on Rh, and can change or remove the moments, and with them the order and any gap."]}, "run_times": {"this_property": ["r²SCAN single point with band energies, 5 runs (10 atoms, 800 k-points, spin-polarised): from 14 s (bands at 114 k-points) to 24 s (bands at 904 k-points) on 16 vCPUs (AMD EPYC), summing to 96 s.", "BoltzTraP2, band interpolation and Boltzmann transport, 3 runs (10 atoms, 5 bands): from 4 s (114 irreducible k-points) to 7 s (904 irreducible k-points) on 4 vCPUs (AMD EPYC), summing to 15 s.", "Together these used 27 vCPU-minutes."]}}